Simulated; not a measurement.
{"formula": "Mg3Al2N4", "space_group": "C2/c", "property": "band gap under pressure", "method": {"name": "r²SCAN, from cells of slightly less and more volume with the shape and atoms relaxed, at 0 K", "program": "dft", "known_error": "In our tests of r²SCAN on nine mostly stiff crystals without moments, the gap's dE/d ln V was on average 1.0 eV from the measured one and its dE/dP 7 meV per GPa, though a soft crystal's error per GPa can be many times that."}, "notes": ["The remaining notes are on the crystal's structure and ground state.", "The gap in r²SCAN is typically 20 to 30% too narrow, by our tests."], "structure": {"cell": {"a": 9.879, "b": 7.23, "c": 5.436, "beta": 90.19}, "sites": [["Mg", "4e", 0, 0.0986, 0.25], ["Mg", "8f", 0.1121, 0.3748, 0.0308], ["Al", "8f", 0.19, 0.1241, 0.6067], ["N", "8f", 0.1195, 0.3364, 0.4348], ["N", "8f", 0.1419, 0.0909, 0.9338]], "relaxed_in": "r²SCAN", "starting_structure": "a calculated one from the Alexandria database"}, "values": {"gap_slope_with_pressure_meV_per_GPa": 49.4, "gap_slope_with_log_volume_eV": -6.53, "least_direct_gap_slope_with_log_volume_eV": -6.53, "hydrostatic_bulk_modulus_GPa": 132}, "ground_state": {"method": "r²SCAN", "program": "dft", "energy_above_hull_meV_per_atom": 97, "band_gap_eV": 3.47, "magnetic_order": "none"}, "notes_on_the_results": {"notes": ["With 2% less and more volume (steps of 0.02 in ln V), and the shape and atoms relaxed, the pressure changes by +2.78 and −2.50 GPa, which is a bulk modulus of 132 GPa. Each 1% of volume changes a by 0.55%, b by 0.02% and c by 0.42%, and the angles too.", "The r²SCAN gap changes by +132 meV when squeezed and by −129 meV when stretched, so dE/d ln V is −6.53 eV and dE/dP is 49.4 meV per GPa.", "The gap stays direct, so the least direct gap has nearly the same slope."]}, "run_times": {"this_property": ["r²SCAN relaxation in a fixed cell, 9 runs (18 atoms, 192 k-points): from 8 s to 16 s (both of those: 4 steps) on 16 vCPUs (AMD EPYC), summing to 2.0 min.", "r²SCAN single point with band energies, 3 runs (18 atoms, 50 k-points, bands at 58 k-points): 7 to 9 s each on 16 vCPUs (AMD EPYC), summing to 23 s.", "Together these used 39 vCPU-minutes."]}}